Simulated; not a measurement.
{"formula": "ScMgRhGa", "space_group": "F-43m", "property": "orbital make-up of the electronic states", "method": {"name": "r²SCAN, with Löwdin's projections of the states", "program": "our DFT code", "known_error": "In our tests on 61 crystals, our DFT code and VASP agreed within 0.05 eV on a centre and 1 point on a share nine times in ten, but another choice of orbitals often changes a share by 10 to 60% of itself, and typically moves a centre by 0.1 eV, or by 0.3 for an early metal's d and 0.7 for a metal's p."}, "notes": ["Our DFT code projects the states on free atoms' orbitals, made orthogonal by Löwdin's method, and our own script averages over energy, so counts and shares are approximate.", "A shell's centre is the mean energy of the middle 80% of its filled states, over all its element's atoms, and its marks are the means around their 10% and 90% points. Its count includes its share of the bonds, so a formally empty shell has one too.", "Energies are from the Fermi level, and states are counted down to −12 eV, or −17 for Sc 3d, Ga 4s and Ga 4p. A shell may have gaps between its marks, so its centre is a mean and needn't be a level. Weight in a distant band can pull a mark far out, and the centre too.", "Densities of states are of both spins, and are converged to about 5%, except beside narrow peaks and in dips. Those at the Fermi level are averaged over about 0.1 eV, so beside a steep edge they take in its tail.", "The rest of the states lies in shells that aren't named, such as most elements' outer s, or in no orbital, as between the atoms. Most metals' empty p shells aren't projected on, so their neighbours' counts and shares take in part of that weight.", "The d shell of Sc is wide enough to take in part of the neighbours' states, so its weight in the filled states and at the Fermi level can be too high."], "values": {"filled_shells": {"Sc 3d": {"electrons_per_atom": 1.9, "centre_eV": -2.08, "lower_mark_eV": -5.0, "upper_mark_eV": -0.3}, "Rh 4d": {"electrons_per_atom": 8.6, "centre_eV": -2.31, "lower_mark_eV": -3.5, "upper_mark_eV": -1.2}, "Ga 4s": {"electrons_per_atom": 1.4, "centre_eV": -6.79, "lower_mark_eV": -8.1, "upper_mark_eV": -2.3}, "Ga 4p": {"electrons_per_atom": 2.9, "centre_eV": -2.7, "lower_mark_eV": -4.6, "upper_mark_eV": -0.6}}, "states_at_the_fermi_level_per_eV_per_atom": 0.48, "mean_states_per_eV_per_atom_in_ranges_from_the_fermi_level": {"−1.5 to 0 eV": 0.51, "−0.3 to 0 eV": 0.48, "0 to 0.3 eV": 0.48, "0 to 1.5 eV": 0.41}, "shares_at_the_fermi_level_percent": {"Sc 3d": 35, "Rh 4d": 28, "Ga 4p": 20, "Ga 4s": 4, "the rest": 14}, "states_at_the_fermi_level_per_eV_per_atom_of_its_element": {"Sc 3d": 0.67, "Rh 4d": 0.53, "Ga 4s": 0.067, "Ga 4p": 0.38}}, "structure": {"cell": {"a": 6.444}, "sites": [["Sc", "4a", 0, 0, 0], ["Mg", "4b", 0.5, 0.5, 0.5], ["Rh", "4c", 0.25, 0.25, 0.25], ["Ga", "4d", 0.75, 0.75, 0.75]], "relaxed_in": "r²SCAN", "starting_structure": "a calculated one from the Alexandria database"}, "ground_state": {"method": "r²SCAN", "program": "our DFT code", "energy_above_hull_meV_per_atom": 114, "magnetic_order": "none"}, "notes_on_the_results": {"notes": ["Within 1.5 eV of the Fermi level the density of states, per eV and atom and averaged over about 0.1 eV, is highest (0.70) at −0.90 eV. It stays above half of that from −1.38 to +0.72 eV. Within 1.5 eV of the Fermi level it is lowest (0.21) at the lower end of that range."]}, "run_times": {"this_property": ["Our DFT code, r²SCAN single point with density of states (4 atoms, 10×10×10 k-mesh, 18×18×18 k-mesh for the density of states): 30 s on 4 vCPUs (Intel Xeon)."]}}